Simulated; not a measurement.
{"formula": "KNbO3", "space_group": "Pm-3m", "property": "the elastic constants, and the bulk, shear and Young's moduli", "method": {"name": "small strains, starting from the crystal as relaxed in rVV10", "program": "VASP 6.6.1", "run_in": "rVV10", "as_run": ["VASP strained the relaxed crystal, in rVV10."], "in_general": "The cell is strained slightly along each independent direction, its atoms are relaxed, and the elastic constants are read from the stresses, in the ground state's own method and magnetic order. The moduli are Hill's means for a dense polycrystal at 0 K. They say how a perfect crystal gives at first, and nothing of when it yields or breaks. Our DFT code, VASP or ABINIT gives the forces and stresses, and our own scripts fit the constants to them. Outside our DFT code they also relax the atoms, and they correct VASP's stress for its cutoff."}, "notes": ["VASP strained the relaxed crystal, in rVV10."], "structure": {"cell": {"a": 4.037}, "sites": [["K", "1a", 0, 0, 0], ["Nb", "1b", 0.5, 0.5, 0.5], ["O", "3c", 0, 0.5, 0.5]], "relaxed_in": "rVV10", "starting_structure": "a calculated one from the Materials Project"}, "values": {"bulk_modulus_in_GPa": 177, "shear_modulus_in_GPa": 113, "Young's_modulus_in_GPa": 279}, "notes_on_the_results": {"notes": ["Elastic constants in GPa (atoms relaxed under strains of about 1%): C₁₁ = 383, C₁₂ = 73.9, C₄₄ = 91.5.", "A polycrystal, by Hill's mean: bulk modulus 177 GPa, shear modulus 113 GPa, Young's modulus 279 GPa, Poisson's ratio 0.24."]}, "run_times": {"this_calculation": ["The learned potential PET-OMat, finite-difference Hessian to precondition DFT's relaxation, 2 runs (5 atoms): 1 s each on 4 vCPUs (AMD EPYC).", "VASP, rVV10 relaxation in a fixed cell for the elastic constants, 2 runs (5 atoms, 7×7×7 k-mesh, 1 step): 39 to 40 s each on 16 vCPUs.", "Together these used 21 vCPU-minutes."]}}